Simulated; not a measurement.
{"material": "amorphous Hf₅₇W₃₀La₈Ta₅ oxide", "family": "optical oxide films and glasses", "design": {"base": "Hf", "second": "W", "second_percent": 30, "third": "La", "third_percent": 8, "fourth": "Ta", "fourth_percent": 5}, "nominal_atomic_percent": {"Hf": 17.35, "La": 2.44, "O": 69.56, "Ta": 1.52, "W": 9.13}, "method": "One cell of this glass, which learned potentials quenched from the melt and DFT then relaxed. One cell's values scatter about the glass's. Springs kept the hot anions from pairing. So fast a quench leaves more disorder than a real glass has, and the composition may really crystallise or unmix. VASP then calculated the cells in r²SCAN+rVV10 at one k-point, without spin. A cell counts as relaxed if no force is over 0.15 eV/Å. A learned potential proposes how the ions follow a strain or a field, and directions in which it slides are pinned. That can leave one cell's modulus a fifth too high. The moduli are Voigt's averages, an upper bound. Neighbours are counted within 1.32 times the cation's usual distance to its three nearest anions, and their means are over the cations. The mean bond length averages each kind of bond's median. The formation energy is from the elements' crystals and molecules, whose runs had their own cutoff and k-meshes, with no correction. The electrons' responses are plain r²SCAN's. The spectrum is of independent electrons on a finer mesh, with the empty bands raised by HSE06's shift. Tauc's line is fitted where α is 30,000 to 200,000 per cm, and no gap is given where it ends well below the cells' lowest transitions. The index is at 633 nm, from ε∞ in a finite field, with that spectrum's dispersion.", "check_against_measurements": {"summary": "Against measurements on dense films and bulk glasses of oxides and oxynitrides, this method's mean error, and its root-mean-square error in a change, were: density 1% low and 5% (45 cases); Young's modulus 18% low and 21% (29 cases); index 1% high and 3% (34 cases); dielectric constant κ 3% low and 37% (76 cases); Tauc gap 13% low and 23% (31 cases, and 1 with no value). Over amorphous materials of all sorts, they were 1% high and 2% for 50 bond lengths, and 1% high and 13% for 53 coordination numbers. No formation energy or thermal conductivity was compared.", "properties": {"density": {"bar": "met", "least_change_taken_as_resolved": "12%"}, "Young's modulus": {"bar": "missed, with an error in a change of 21% (23% among films), against a bar of 11% and 64% for predicting no change", "least_change_taken_as_resolved": "26%"}, "refractive index": {"bar": "missed, with an error in a change of 4.1% among films, against a bar of 3.5% and 19% for predicting no change", "least_change_taken_as_resolved": "7%"}, "dielectric constant κ": {"bar": "missed, with an error in a change of 37% (45% among films), against a bar of 15% and 90% for predicting no change", "least_change_taken_as_resolved": "57%"}, "Tauc gap": {"bar": "missed, with an error in a change of 23%, against a bar of 9% and 39% for predicting no change", "least_change_taken_as_resolved": "26%"}, "mean bond length": {"bar": "missed, with an error in a change of 2.7% among films, against a bar of 2% and 22% for predicting no change", "least_change_taken_as_resolved": "4%"}, "mean coordination number": {"bar": "missed, with an error in a change of 13% (15% among films), against a bar of 10% and 69% for predicting no change", "least_change_taken_as_resolved": "17%"}}}, "doubts": [], "atoms_in_the_cell": {"Hf": 17, "La": 2, "O": 69, "Ta": 2, "W": 9}, "density_g_per_cm3": 7.736, "youngs_modulus_gpa": 90.434, "mean_coordination": 5.967, "mean_bond_length_angstrom": 2.062, "formation_energy_ev_per_atom": -3.136, "static_dielectric_constant": 15.443, "refractive_index": 2.037, "tauc_gap_ev": 4.52, "bulk_modulus_gpa": 78.466, "shear_modulus_gpa": 34.572, "electronic_dielectric_constant": 3.985, "hse06_gap_between_levels_at_gamma_ev": 4.153, "failures": [], "structure_from_the_learned_potential": {"cubic_cell_side_angstrom": 11.295, "positions_angstrom": {"Hf": [[7.894, 2.351, 9.288], [4.527, 5.842, 1.02], [11.233, 4.34, 9.842], [5.969, 6.909, 3.658], [1.591, 11.124, 1.861], [2.981, 6.726, 5.919], [10.732, 1.43, 8.36], [1.599, 3.654, 1.877], [2.439, 3.675, 7.748], [6.962, 3.805, 3.778], [10.314, 8.172, 0.745], [0.67, 10.021, 10.197], [3.541, 0.611, 5.684], [8.781, 1.345, 5.493], [10.235, 2.393, 2.646], [2.172, 7.133, 9.544], [1.393, 9.577, 7.056]], "La": [[9.798, 5.837, 3.526], [4.395, 9.416, 0.434]], "O": [[3.031, 2.274, 9.353], [9.694, 5.356, 10.804], [10.531, 8.791, 7.353], [0.817, 2.852, 3.976], [7.89, 0.256, 3.957], [5.378, 9.148, 9.485], [7.555, 3.765, 10.743], [7.059, 8.66, 3.648], [8.24, 4.284, 2.004], [2.506, 4.873, 6.241], [6.603, 6.126, 0.241], [3.617, 7.171, 10.883], [3.41, 2.459, 2.463], [9.223, 1.199, 1.442], [1.065, 3.744, 11.291], [2.155, 0.559, 4.071], [3.646, 11.052, 1.991], [0.094, 7.416, 2.308], [10.542, 5.843, 8.425], [0.622, 7.776, 10.73], [6.076, 10.876, 1.772], [2.043, 6.448, 4.003], [4.749, 7.032, 5.145], [1.831, 9.334, 2.842], [3.845, 7.311, 7.815], [10.687, 1.935, 6.316], [10.842, 0.573, 10.399], [5.855, 1.956, 9.227], [10.442, 0.878, 4.04], [10.923, 7.891, 4.805], [3.23, 10.417, 6.818], [8.753, 1.364, 7.687], [8.81, 10.549, 6.068], [6.186, 2.345, 2.503], [7.223, 3.669, 7.782], [8.743, 9.719, 1.444], [0.749, 1.641, 1.755], [9.919, 9.433, 10.473], [6.647, 8.697, 6.829], [2.136, 8.568, 5.341], [2.836, 5.161, 1.699], [7.05, 2.403, 5.48], [9.815, 2.868, 9.609], [6.443, 6.685, 8.751], [0.566, 11.024, 8.363], [10.803, 5.469, 5.734], [8.928, 6.841, 1.399], [2.113, 1.974, 6.318], [2.254, 10.567, 0.001], [4.89, 0.668, 4.15], [8.019, 0.598, 10.352], [4.857, 1.717, 6.709], [1.215, 7.274, 7.256], [7.574, 5.73, 4.209], [8.848, 7.214, 6.627], [11.263, 10.099, 1.104], [2.035, 9.064, 8.978], [8.247, 9.596, 8.664], [4.622, 1.418, 0.313], [4.61, 4.188, 10.934], [4.922, 7.623, 1.996], [4.501, 4.008, 7.93], [10.985, 4.253, 2.244], [8.967, 3.066, 4.11], [0.626, 3.03, 8.367], [0.602, 10.922, 5.785], [5.514, 4.312, 5.342], [1.821, 5.191, 9.071], [5.589, 5.129, 2.676]], "Ta": [[7.483, 10.233, 2.779], [9.365, 11.192, 0.082]], "W": [[5.771, 3.302, 6.788], [4.717, 1.259, 2.447], [4.524, 2.55, 10.252], [5.555, 8.003, 8.152], [1.137, 7.971, 3.794], [0.711, 1.357, 5.044], [10.663, 6.752, 6.929], [8.623, 9.109, 7.086], [8.113, 5.196, 0.436]]}}, "structure_relaxed_by_dft": {"cubic_cell_side_angstrom": 11.135, "positions_angstrom": {"Hf": [[7.821, 2.308, 9.272], [4.375, 5.814, 1.181], [11.128, 4.328, 9.711], [5.947, 7.07, 3.745], [1.552, 10.909, 1.726], [2.979, 6.535, 5.838], [10.62, 1.404, 8.259], [1.484, 3.523, 1.865], [2.522, 3.417, 7.585], [6.728, 3.889, 3.885], [10.143, 7.74, 0.601], [0.676, 9.731, 9.964], [3.494, 0.716, 5.556], [8.543, 1.402, 5.518], [9.9, 2.243, 2.563], [2.314, 6.941, 9.355], [1.451, 9.4, 6.882]], "La": [[9.67, 5.629, 3.568], [4.458, 9.305, 0.266]], "O": [[2.968, 2.189, 9.352], [9.622, 5.612, 10.796], [10.486, 8.632, 7.287], [0.628, 2.771, 3.837], [7.565, 0.362, 4.072], [5.298, 8.903, 8.966], [7.508, 3.777, 10.655], [7.091, 8.716, 3.529], [7.956, 4.234, 2.078], [2.636, 4.648, 6.104], [6.445, 6.112, 0.324], [3.644, 7.107, 10.815], [3.276, 2.351, 2.246], [8.88, 0.678, 1.662], [1.099, 3.603, 11.111], [2.115, 0.58, 3.958], [3.617, 10.864, 1.872], [0.132, 7.156, 2.216], [10.362, 5.786, 8.366], [0.697, 7.535, 10.481], [6.061, 10.829, 1.716], [2.128, 6.273, 3.913], [4.863, 7.263, 5.439], [1.775, 9.187, 2.762], [3.751, 7.021, 7.715], [10.477, 1.87, 6.231], [10.641, 0.436, 10.217], [5.806, 1.992, 8.883], [10.117, 0.809, 4.003], [10.814, 7.678, 4.735], [3.26, 10.314, 6.647], [8.597, 1.355, 7.662], [8.916, 10.471, 5.914], [6.029, 2.472, 2.546], [7.274, 3.805, 7.825], [8.58, 9.313, 1.282], [0.513, 1.498, 1.67], [9.762, 9.077, 10.205], [6.729, 8.758, 6.473], [2.199, 8.398, 5.197], [2.657, 5.094, 1.723], [6.728, 2.438, 5.627], [9.747, 2.824, 9.582], [6.472, 6.568, 8.163], [0.617, 10.854, 8.174], [10.684, 5.233, 5.718], [8.685, 6.713, 1.634], [1.881, 1.843, 6.227], [2.254, 10.366, 11.031], [4.802, 0.72, 4.043], [7.834, 0.563, 10.316], [4.29, 2.233, 6.642], [1.268, 7.071, 7.057], [7.466, 5.78, 4.227], [8.775, 7.132, 6.475], [11.097, 9.811, 0.97], [2.096, 8.87, 8.768], [8.172, 9.659, 8.469], [4.799, 1.448, 0.213], [4.532, 4.168, 10.982], [4.823, 7.639, 2.101], [4.493, 4.081, 8.281], [10.627, 4.072, 2.066], [8.715, 3.045, 4.13], [0.642, 3.011, 8.232], [0.528, 10.621, 5.557], [5.524, 4.644, 5.627], [1.859, 5.045, 8.926], [5.379, 5.205, 2.908]], "Ta": [[7.559, 10.313, 2.671], [9.201, 10.756, 0.009]], "W": [[5.73, 3.498, 6.962], [4.689, 1.244, 2.3], [4.527, 2.649, 10.04], [5.496, 7.831, 7.57], [1.162, 7.774, 3.682], [0.595, 1.227, 4.913], [10.538, 6.607, 6.822], [8.592, 9.064, 6.93], [7.966, 5.227, 0.552]]}}, "run_times": ["melt and quench on the learned potential PET-MAD-S 1.6 (with VASP's single points, to correct its pressure), 6 runs (98 to 101 atoms): 6,732 to 13,010 s each on 4 vCPUs (AMD EPYC).", "r²SCAN+rVV10 relaxation in VASP, 6 runs (98 to 101 atoms): 915 to 8,811 s each on 16 vCPUs (AMD EPYC, Intel Xeon).", "r²SCAN response to a field in VASP, 4 runs (98 to 101 atoms): 4,141 to 4,626 s each on 16 vCPUs (AMD EPYC).", "a step, with no result, 2 runs: 5,800 to 7,852 s each on 16 vCPUs (AMD EPYC).", "r²SCAN+rVV10 force constants in VASP, 4 runs (98 to 101 atoms): 765 to 1,305 s each on 16 vCPUs (AMD EPYC, Intel Xeon).", "r²SCAN+rVV10 elastic constants in VASP, 6 runs (98 to 101 atoms): 1,422 to 5,495 s each on 16 vCPUs (AMD EPYC).", "HSE06 levels in VASP, 4 runs (98 to 101 atoms): 323 to 431 s each on 16 vCPUs (AMD EPYC, Intel Xeon).", "r²SCAN optical spectrum in VASP, 4 runs (98 to 101 atoms): 653 to 1,266 s each on 16 vCPUs (AMD EPYC, Intel Xeon)."]}